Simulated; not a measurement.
{"material": "amorphous SiO₂/largely crystalline HfO₂ with an oxide layer of 50% Pr and 50% W", "family": "dipole layers between amorphous silica and largely crystalline hafnia", "design": {"dopant": "Pr", "codopant": "W", "share": 50}, "added_cations_1e14_per_cm2": {"Pr": 3.63, "W": 3.63}, "method": "Learned potentials made this structure. NEP89 quenched the two films, and PET-MAD relaxed them, and then, with every mass set to 25 u, melted the middle of the stack at 5000 K, held it at 3200 K for 4.5 ps, cooled it to 1400 K in 9 ps and then to 100 K, and relaxed it. r²SCAN in our DFT code at 500 eV (PAW, Γ point, dipole correction) then relaxed it for up to 12 steps, towards 0.12 eV/Å. Atoms tagged 0 stayed where the potentials put them, and those tagged 2 moved as one body. The undoped stacks' and crystalline oxides' values were calculated beforehand in our DFT code, with the same PAW files. A threshold shift is the vacuum step of a blank, which is the same stack with a layer of HfO₂, less this stack's. The learned potential is poor for open 4f shells, so it melted La in place of Pr, and only the DFT relaxation tells the two apart. There Pr is trivalent, with its 4f electrons held in the core, so their levels are left out of the gap.", "check_against_measurements": "This method missed its check: for six elements, differences between mean shifts were 0.32 V off, where 0.25 was allowed and predicting no change gives 0.44. That supports a large change's direction, and not its size. The other quantities are unchecked. No measured shift was compared for Pr. No measured shift was compared for W.", "limits": "There is no silicon channel, gate metal or fixed charge, and the layer was put at the interface by hand. The potentials have no explicit long-range electrostatics. PET-MAD's energies favour large dipoles more than r²SCAN's do, so it probably exaggerates differences between layers. The slab's free faces can set its gap. The melt's height is fixed by an assumed volume for each oxide, which the added thickness mostly repeats.", "note": "This is one small glass. Its step scatters from glass to glass by 0.6 to 1.2 V, depending on the layer, so only the mean of many is a prediction. A state's shares are as our DFT code divides it among the atoms, and another division would give other shares.", "caution": "Some of these results are doubtful; see the notes after them.", "zero_of_the_shifts": "The blank only adds HfO₂ to HfO₂, which should shift nothing, yet its vacuum step lies 0.26 ± 0.05 V from that of the stack with no layer, for an unknown cause. So the zero of these shifts is unsure by about that much, and those from the blank were mostly more negative than the measured ones.", "threshold_shift_of_all_cells_V": {"mean": -0.408, "standard_error": 0.081, "cells": 127, "mean_from_the_stack_with_no_layer": -0.145}, "r2SCAN": {"vacuum_step_hafnia_less_silica_eV": -2.001, "slab_gap_eV": 3.157, "highest_filled_state_shares": {"Si": 0.04, "O": 0.95, "Hf": 0.0, "W": 0.0, "Pr": 0.01}, "lowest_empty_state_shares": {"Si": 0.01, "O": 0.41, "Hf": 0.01, "W": 0.52, "Pr": 0.05}, "threshold_shift_V": 0.16, "largest_force_left_eV_per_angstrom": 0.117, "dopants": {"Pr": {"effective_coordination_number": 4.85, "oxygen_bond_angstrom": 2.396, "share_of_its_oxygens_on_Si": 0.35, "share_of_its_oxygens_on_Hf": 0.25}, "W": {"effective_coordination_number": 4.15, "oxygen_bond_angstrom": 1.809, "share_of_its_oxygens_on_Si": 0.28, "share_of_its_oxygens_on_Hf": 0.17}}, "Si_O_Si_bridges": 43, "oxygens_on_one_Si": 11, "O_O_bonds": 0}, "structure_from_the_learned_potentials": {"cell_angstrom": [10.5, 10.5, 30.0], "elements": "Si O O O O Si Si O O O Si O Si O O Si Si O Si Si O O O O O O O Si O O Si O O O O O O O Si O Si Si O O Si O Si O O O O Si O O O O Si O O O Si O O Si O O Si O O Si Si Si O O O O Hf O O Hf Hf O O O O O Hf O O O O O Hf O O O Hf O O O O O O Hf O O Hf Hf Hf O O O O O Hf O O Hf Hf Hf O O Hf O O Hf O O O O Hf Hf O O Hf O Hf O Hf Hf O Hf Hf O W W Pr O O O O O O Pr Pr W O W Pr O O O O O O O O O O O", "tags": "11111010010010001101010101001101001111001001101010010010000111100101101111211121121112111212112221221111212212122111111222222121212211222212222211111111111111111111111111", "positions_angstrom": [[5.824, 6.31, 17.86], [7.088, 8.106, 12.088], [2.549, 8.809, 11.207], [0.017, 8.445, 11.305], [8.245, 4.192, 12.688], [1.683, 9.349, 5.849], [9.196, 6.807, 9.531], [3.358, 4.165, 8.445], [4.925, 0.256, 5.606], [8.442, 8.033, 10.21], [9.61, 0.079, 6.033], [5.833, 0.377, 8.073], [3.945, 3.084, 11.185], [0.012, 7.313, 8.725], [5.95, 8.423, 5.277], [5.747, 9.278, 8.343], [7.926, 2.676, 9.873], [2.588, 3.423, 12.102], [7.364, 8.308, 6.121], [6.301, 1.286, 12.003], [2.105, 6.207, 7.692], [0.343, 4.588, 12.414], [8.967, 1.576, 5.855], [9.905, 1.857, 13.527], [4.511, 8.769, 7.398], [5.608, 8.922, 9.893], [7.072, 8.589, 7.704], [4.584, 9.181, 5.804], [8.843, 10.032, 12.299], [0.304, 9.606, 17.339], [1.116, 0.447, 8.154], [5.03, 2.297, 12.078], [8.209, 4.13, 6.545], [3.106, 8.949, 5.126], [7.048, 3.993, 10.064], [2.385, 6.254, 12.194], [9.395, 2.995, 10.616], [5.644, 10.308, 12.114], [8.014, 2.541, 6.777], [8.266, 6.064, 8.446], [8.834, 8.419, 11.812], [0.682, 6.831, 7.32], [0.907, 7.991, 6.242], [0.933, 0.118, 12.335], [5.785, 8.828, 11.509], [1.533, 2.036, 8.139], [10.022, 0.288, 13.136], [8.243, 2.182, 8.349], [1.57, 4.937, 10.093], [2.145, 10.183, 7.161], [6.48, 2.259, 6.369], [1.12, 9.572, 11.079], [10.131, 0.107, 7.591], [10.202, 5.732, 6.664], [7.62, 10.02, 17.296], [7.892, 6.78, 5.952], [8.597, 5.654, 6.896], [3.987, 2.076, 7.179], [8.492, 9.428, 5.713], [9.3, 5.677, 10.713], [1.803, 4.792, 11.693], [3.441, 6.717, 9.787], [4.467, 4.572, 10.913], [5.31, 1.259, 6.81], [0.48, 10.253, 5.155], [3.54, 2.149, 9.898], [3.064, 2.584, 8.377], [1.163, 10.389, 9.675], [4.677, 7.65, 11.924], [2.675, 5.5, 9.012], [3.209, 7.353, 11.264], [9.439, 4.305, 11.569], [0.217, 7.972, 21.061], [5.41, 2.982, 19.103], [1.976, 9.316, 23.061], [8.164, 2.56, 18.728], [7.363, 9.364, 19.365], [1.914, 0.243, 19.266], [8.975, 9.316, 23.059], [3.557, 9.549, 19.367], [1.971, 6.834, 20.742], [3.726, 8.99, 24.873], [5.139, 5.599, 19.214], [3.775, 2.707, 21.146], [0.256, 0.219, 21.227], [1.972, 1.343, 22.859], [0.458, 4.209, 19.191], [0.34, 5.48, 21.17], [3.722, 5.482, 21.271], [5.475, 4.064, 23.059], [1.65, 8.188, 15.225], [8.976, 4.068, 23.062], [5.537, 6.878, 20.838], [1.916, 8.23, 19.237], [3.725, 1.297, 24.813], [0.224, 6.549, 24.824], [3.727, 10.429, 23.343], [7.164, 0.172, 21.128], [7.226, 6.548, 24.818], [1.977, 4.068, 23.058], [3.924, 8.029, 20.679], [7.171, 2.749, 21.041], [9.171, 7.316, 13.014], [5.49, 1.524, 20.74], [0.228, 3.738, 24.872], [7.192, 8.002, 20.911], [5.475, 7.843, 24.449], [0.224, 10.431, 23.344], [7.268, 4.195, 19.449], [7.224, 3.738, 24.874], [0.058, 2.69, 20.528], [0.225, 8.991, 24.872], [8.973, 1.344, 22.862], [3.708, 0.204, 21.121], [3.712, 4.105, 19.735], [2.325, 5.101, 15.017], [9.559, 4.1, 14.894], [8.847, 1.584, 20.704], [9.058, 6.744, 20.722], [8.975, 7.844, 24.45], [8.977, 6.595, 22.865], [3.727, 6.548, 24.821], [5.475, 2.592, 24.449], [5.473, 1.343, 22.863], [0.225, 1.298, 24.815], [1.92, 1.589, 20.749], [7.224, 8.989, 24.873], [6.044, 7.784, 18.511], [5.473, 6.591, 22.865], [9.007, 0.114, 19.372], [8.976, 2.592, 24.448], [1.974, 7.845, 24.453], [5.485, 0.082, 19.137], [7.171, 5.462, 21.133], [0.226, 5.183, 23.35], [5.476, 9.314, 23.057], [3.726, 5.181, 23.348], [7.226, 1.297, 24.82], [0.199, 9.39, 19.579], [7.226, 5.18, 23.347], [1.974, 6.595, 22.868], [1.976, 2.593, 24.445], [7.227, 10.431, 23.346], [3.725, 3.739, 24.873], [1.78, 9.585, 16.308], [8.525, 9.518, 15.742], [10.417, 6.509, 14.48], [8.525, 1.542, 15.694], [7.214, 9.548, 14.668], [0.403, 3.796, 17.295], [2.186, 2.932, 19.202], [7.205, 1.734, 13.274], [6.902, 3.465, 15.326], [6.377, 5.466, 11.637], [1.025, 2.9, 15.441], [4.076, 4.984, 15.375], [10.008, 10.009, 14.629], [8.272, 2.861, 14.386], [6.66, 1.821, 17.128], [8.915, 7.81, 15.941], [9.096, 5.159, 19.394], [1.931, 0.649, 15.487], [4.73, 6.243, 16.62], [4.987, 5.11, 13.894], [3.308, 9.44, 17.25], [2.107, 5.454, 19.233], [4.193, 3.383, 16.07], [7.002, 5.257, 17.655], [7.18, 1.433, 10.652], [9.042, 8.105, 19.175]]}, "structure_after_r2SCAN": {"cell_angstrom": [10.5, 10.5, 30.0], "elements": "Si O O O O Si Si O O O Si O Si O O Si Si O Si Si O O O O O O O Si O O Si O O O O O O O Si O Si Si O O Si O Si O O O O Si O O O O Si O O O Si O O Si O O Si O O Si Si Si O O O O Hf O O Hf Hf O O O O O Hf O O O O O Hf O O O Hf O O O O O O Hf O O Hf Hf Hf O O O O O Hf O O Hf Hf Hf O O Hf O O Hf O O O O Hf Hf O O Hf O Hf O Hf Hf O Hf Hf O W W Pr O O O O O O Pr Pr W O W Pr O O O O O O O O O O O", "tags": "11111010010010001101010101001101001111001001101010010010000111100101101111211121121112111212112221221111212212122111111222222121212211222212222211111111111111111111111111", "positions_angstrom": [[5.903, 6.378, 17.638], [7.13, 8.027, 12.055], [2.617, 8.808, 11.209], [0.085, 8.43, 11.289], [8.235, 4.188, 12.688], [1.683, 9.349, 5.849], [9.199, 6.802, 9.523], [3.358, 4.165, 8.445], [4.925, 0.256, 5.606], [8.494, 8.056, 10.192], [9.61, 0.079, 6.033], [5.833, 0.377, 8.073], [3.939, 3.063, 11.197], [0.012, 7.313, 8.725], [5.95, 8.423, 5.277], [5.747, 9.278, 8.343], [7.922, 2.668, 9.868], [2.583, 3.425, 12.141], [7.364, 8.308, 6.121], [6.287, 1.253, 11.966], [2.105, 6.207, 7.692], [0.348, 4.576, 12.42], [8.967, 1.576, 5.855], [9.942, 1.867, 13.42], [4.511, 8.769, 7.398], [5.62, 8.899, 9.891], [7.072, 8.589, 7.704], [4.584, 9.181, 5.804], [8.881, 10.027, 12.224], [0.45, 9.642, 17.149], [1.116, 0.447, 8.154], [4.975, 2.207, 12.082], [8.209, 4.13, 6.545], [3.106, 8.949, 5.126], [7.058, 3.989, 10.055], [2.397, 6.256, 12.179], [9.388, 2.983, 10.626], [5.696, 10.25, 12.125], [8.014, 2.541, 6.777], [8.266, 6.064, 8.446], [8.901, 8.395, 11.792], [0.682, 6.831, 7.32], [0.907, 7.991, 6.242], [0.99, 0.141, 12.264], [5.833, 8.778, 11.498], [1.533, 2.036, 8.139], [10.071, 0.289, 13.034], [8.243, 2.182, 8.349], [1.568, 4.927, 10.093], [2.145, 10.183, 7.161], [6.48, 2.259, 6.369], [1.183, 9.554, 11.048], [10.131, 0.107, 7.591], [10.202, 5.732, 6.664], [7.644, 9.984, 17.144], [7.892, 6.78, 5.952], [8.597, 5.654, 6.896], [3.987, 2.076, 7.179], [8.492, 9.428, 5.713], [9.294, 5.676, 10.718], [1.811, 4.8, 11.688], [3.453, 6.704, 9.783], [4.464, 4.543, 10.935], [5.31, 1.259, 6.81], [0.48, 10.253, 5.155], [3.516, 2.151, 9.905], [3.064, 2.584, 8.377], [1.203, 10.362, 9.652], [4.721, 7.599, 11.917], [2.675, 5.5, 9.012], [3.245, 7.34, 11.259], [9.428, 4.302, 11.568], [0.363, 7.942, 20.798], [5.55, 2.994, 18.828], [2.123, 9.303, 22.794], [8.259, 2.521, 18.451], [7.507, 9.349, 19.174], [2.078, 0.218, 19.021], [9.122, 9.303, 22.792], [3.711, 9.52, 19.114], [2.112, 6.799, 20.472], [3.874, 8.977, 24.606], [5.226, 5.611, 18.944], [3.928, 2.702, 20.889], [0.418, 0.206, 20.972], [2.119, 1.331, 22.592], [0.632, 4.153, 18.823], [0.481, 5.456, 20.918], [3.862, 5.458, 21.006], [5.622, 4.052, 22.792], [1.7, 8.182, 15.03], [9.123, 4.055, 22.796], [5.665, 6.865, 20.576], [2.07, 8.206, 18.982], [3.872, 1.284, 24.546], [0.372, 6.536, 24.557], [3.874, 10.416, 23.076], [7.292, 0.168, 20.878], [7.373, 6.535, 24.552], [2.124, 4.055, 22.791], [4.052, 8.016, 20.456], [7.317, 2.755, 20.768], [9.243, 7.326, 13.001], [5.63, 1.545, 20.492], [0.375, 3.725, 24.605], [7.33, 7.974, 20.688], [5.622, 7.831, 24.182], [0.372, 10.418, 23.077], [7.44, 4.208, 19.126], [7.371, 3.726, 24.607], [0.194, 2.657, 20.207], [0.372, 8.979, 24.605], [9.12, 1.332, 22.595], [3.856, 0.186, 20.865], [3.85, 4.086, 19.463], [2.373, 5.14, 14.796], [9.578, 4.032, 14.848], [8.987, 1.589, 20.43], [9.215, 6.698, 20.452], [9.122, 7.832, 24.183], [9.124, 6.583, 22.598], [3.874, 6.535, 24.554], [5.622, 2.58, 24.182], [5.62, 1.33, 22.596], [0.372, 1.285, 24.548], [2.062, 1.567, 20.486], [7.371, 8.976, 24.606], [6.066, 7.843, 18.333], [5.62, 6.578, 22.598], [9.153, 0.085, 19.145], [9.123, 2.58, 24.181], [2.122, 7.832, 24.186], [5.608, 0.142, 18.872], [7.315, 5.437, 20.834], [0.373, 5.17, 23.083], [5.624, 9.302, 22.79], [3.874, 5.169, 23.081], [7.373, 1.284, 24.553], [0.348, 9.372, 19.337], [7.373, 5.167, 23.08], [2.121, 6.583, 22.601], [2.123, 2.58, 24.178], [7.374, 10.418, 23.079], [3.872, 3.726, 24.606], [1.873, 9.619, 16.058], [8.602, 9.544, 15.597], [10.456, 6.465, 14.513], [8.51, 1.379, 15.546], [7.296, 9.434, 14.526], [0.684, 3.752, 16.952], [2.344, 2.898, 18.954], [7.202, 1.729, 13.218], [6.933, 3.407, 15.32], [6.404, 5.476, 11.624], [1.19, 2.896, 14.949], [4.12, 5.012, 15.214], [10.109, 10.022, 14.513], [8.288, 2.809, 14.348], [6.626, 1.675, 17.006], [9.081, 7.86, 15.876], [9.275, 5.12, 19.096], [2.021, 0.69, 15.23], [4.793, 6.292, 16.412], [5.087, 5.056, 13.768], [3.411, 9.473, 16.984], [2.241, 5.432, 18.949], [4.182, 3.422, 15.935], [7.144, 5.407, 17.43], [7.151, 1.421, 10.614], [9.169, 8.082, 18.942]]}, "notes_on_the_results": {"known_limit": "Where our DFT code holds a lanthanide's 4f shell in the core, it uses pslibrary's PAW files with an added f projector. That projector was set by agreement with VASP, so a repeat in VASP isn't wholly independent. "}, "run_times": ["melt and quench of 2 cells with the learned potential PET-MAD, 64 runs (170 atoms): 2,576 to 5,684 s each on 4 vCPUs (AMD EPYC, Intel Xeon).", "r²SCAN relaxation in our DFT code, 128 runs (170 atoms): 158 to 1,750 s each on 16 vCPUs (AMD EPYC, Intel Xeon).", "HSE06 single point in our DFT code, 4 runs (170 atoms): 580 to 999 s each on 16 vCPUs (AMD EPYC, Intel Xeon)."]}